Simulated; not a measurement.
{"formula": "Ca12Zn6Sn", "space_group": "Im-3", "property": "electric field gradients and quadrupole couplings", "method": {"name": "r²SCAN", "program": "dft", "known_error": "In our tests on 74 crystals, 83 quadrupole couplings of various elements lay typically 10% from the measured ones, and within 25% four times in five, though small ones can be far off."}, "notes": ["The gradients are for atoms at rest. Vzz is the tensor's principal value of largest size. A coupling is the size of eQVzz/h, for the isotope's tabulated quadrupole moment Q (Stone, IAEA, INDC(NDS)-0833, 2021).", "Spin–orbit coupling is left out, which can move the gradients at and beside Sn. In our tests it moved some heavy elements' by next to nothing, and Bi's in Bi₂Se₃ by over half."], "caution": "Some of these results are doubtful; see the notes after them.", "values": {"sites": {"Ca": {"Vzz_1e21_V_per_m2": 1.09, "asymmetry": 0.86, "isotope": "43Ca", "quadrupole_coupling_size_MHz": 1.07, "highest_NQR_line_MHz": 0.212}, "Zn": {"Vzz_1e21_V_per_m2": 3.89, "asymmetry": 0.89, "Vzz_axis": "along ⟨100⟩", "isotope": "67Zn", "quadrupole_coupling_size_MHz": 11.5, "highest_NQR_line_MHz": 3.09}, "Sn": {"Vzz_1e21_V_per_m2": 0.0}}}, "structure": {"cell": {"a": 10.432}, "sites": [["Ca", "24g", 0, 0.1859, 0.2913], ["Zn", "12e", 0.1197, 0, 0.5], ["Sn", "2a", 0, 0, 0]], "relaxed_in": "r²SCAN", "starting_structure": "a calculated one from the Alexandria database"}, "ground_state": {"method": "r²SCAN", "program": "dft", "energy_above_hull_meV_per_atom": 22, "magnetic_order": "none"}, "notes_on_the_results": {"notes": ["At Ca, a coarser mesh of k-points may change the gradient by up to a quarter, or by 0.04 × 10²¹ V/m² where it is small.", "Where the asymmetry is near 1, Vzz's sign and axis say little."]}, "run_times": {"this_property": ["r²SCAN single point with electric field gradients, 2 runs (19 atoms): 12 s (7×7×7 k-mesh) and 12 s (6×6×6 k-mesh) on 16 vCPUs (AMD EPYC)."]}}